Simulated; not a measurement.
{"formula": "Cu2SnO3", "space_group": "Imm2", "property": "Seebeck coefficient against doping and temperature", "of": {"carriers": "holes"}, "method": {"name": "Boltzmann equation at a constant relaxation time, on HSE06's bands with spin–orbit coupling", "program": "The DFT code and BoltzTraP2 26.3.1", "known_error": "In our tests on five undoped semimetals at 300 K, it had the wrong sign in two, and missed the measured coefficients by 8 to 79 μV/K, while it gave another, Fe₂VAl, a false gap of about 1 eV. In later tests with the DFT code on ScAs and WSi₂, whose bands overlap by over 1 eV, it had the right signs, and missed their small coefficients by up to 7 μV/K. Our only test on a doped crystal whose bands overlap by over 0.1 eV in r²SCAN was Cu₃SbSe₄, which is really a semiconductor, and there it missed measured coefficients by up to 370 μV/K. Our tests had bands that were fitted to HSE06's levels at fewer k-points."}, "notes": ["Each mass is that of one parabolic band with as many holes and the same conductivity or Seebeck coefficient. Those are of the holes alone, and count the undoped crystal's own among them.", "The values without an axis are for grains of all orientations side by side.", "While one sign of carrier conducts, the coefficient depends on how the relaxation time changes with energy, and not on its length. The second set of values has scattering in proportion to the density of states, which in doped crystals missed measurements by more, nearly always falling short, and sometimes had the wrong sign. Among undoped semimetals it had the measured sign in CoSi, NbP, NbAs, TaAs and ScAs, but on r²SCAN's bands not in Fe₂VAl.", "Doping only moves the Fermi level in the static crystal's bands, which is crude at 10²¹ per cm³. Phonon drag and polarons are left out, and whether the crystal can be so doped or so heated isn't calculated.", "The remaining notes are on the crystal's structure and ground state.", "r²SCAN puts Cu's and Ag's filled d levels too high, so such a compound's gap is typically 0.8 to 1.5 eV too narrow, and can close."], "caution": "Some of these results are doubtful; see the notes after them.", "values": {"net_doping_per_cm3": [1e+18, 1e+19, 1e+20, 1e+21], "seebeck_coefficient_microvolt_per_K": {"300 K": [-13, -11, 10, 63], "600 K": [-18, -16, 4, 82], "900 K": [-26, -25, -10, 75]}, "seebeck_coefficient_with_scattering_by_density_of_states_microvolt_per_K": {"300 K": [-103, -106, -119, 27], "600 K": [-86, -87, -98, -50], "900 K": [-81, -81, -88, -95]}, "seebeck_coefficient_by_axis_microvolt_per_K": {"a": {"300 K": [4, 6, 24, 60], "600 K": [9, 11, 30, 84], "900 K": [7, 9, 23, 86]}, "b": {"300 K": [-48, -46, -24, 62], "600 K": [-60, -59, -43, 66], "900 K": [-72, -71, -62, 35]}, "c": {"300 K": [-35, -33, -12, 73], "600 K": [-49, -47, -27, 89], "900 K": [-59, -58, -45, 69]}}, "conductivity_over_relaxation_time_1e18_per_ohm_m_s": {"300 K": [8.0, 8.0, 7.9, 18], "600 K": [11, 11, 11, 18], "900 K": [15, 15, 15, 19]}, "conductivity_over_relaxation_time_by_axis_1e18_per_ohm_m_s": {"a": {"300 K": [15, 15, 15, 36], "600 K": [19, 19, 20, 36], "900 K": [24, 24, 24, 36]}, "b": {"300 K": [4.1, 4.1, 3.6, 7.6], "600 K": [6.7, 6.6, 6.0, 7.6], "900 K": [9.5, 9.4, 8.7, 8.3]}, "c": {"300 K": [5.0, 5.0, 4.7, 9.7], "600 K": [7.9, 7.8, 7.3, 11], "900 K": [11, 11, 11, 12]}}, "undoped_seebeck_coefficient_microvolt_per_K": {"300 K": -13, "600 K": -18, "900 K": -26}, "undoped_seebeck_coefficient_with_scattering_by_density_of_states_microvolt_per_K": {"300 K": -103, "600 K": -86, "900 K": -80}, "undoped_seebeck_coefficient_by_axis_microvolt_per_K": {"a": {"300 K": 4, "600 K": 9, "900 K": 7}, "b": {"300 K": -48, "600 K": -60, "900 K": -72}, "c": {"300 K": -35, "600 K": -49, "900 K": -59}}, "undoped_conductivity_over_relaxation_time_1e18_per_ohm_m_s": {"300 K": 8.1, "600 K": 11, "900 K": 15}, "undoped_conductivity_over_relaxation_time_by_axis_1e18_per_ohm_m_s": {"a": {"300 K": 15, "600 K": 19, "900 K": 24}, "b": {"300 K": 4.1, "600 K": 6.7, "900 K": 9.5}, "c": {"300 K": 5.0, "600 K": 7.9, "900 K": 11}}, "undoped_carriers_of_each_sign_per_cm3": {"300 K": 1e+20, "600 K": 1.5e+20, "900 K": 2.2e+20}, "fermi_level_below_the_valence_band_top_eV": {"300 K": [0.01, 0.01, 0.03, 0.13], "600 K": [-0.03, -0.03, 0.0, 0.12], "900 K": [-0.06, -0.06, -0.04, 0.1]}, "conductivity_mass_in_electron_masses": {"300 K": [1.7, 1.7, 1.7, 1.6], "600 K": [1.7, 1.7, 1.7, 1.8], "900 K": [1.8, 1.8, 1.9, 2.0]}, "seebeck_mass_in_electron_masses": {"300 K": [2.9, 2.9, 2.8, 2.4], "600 K": [2.5, 2.5, 2.5, 2.2], "900 K": [2.2, 2.2, 2.2, 2.0]}, "highest_power_factor_over_relaxation_time_1e10_W_per_m_K2_s": {"300 K": 7.2, "600 K": 12, "900 K": 11}, "doping_at_that_power_factor_per_cm3": {"300 K": 9e+20, "600 K": 1e+21, "900 K": 1e+21}, "seebeck_coefficient_at_that_power_factor_microvolt_per_K": {"300 K": 66, "600 K": 82, "900 K": 75}, "overlap_of_these_bands_eV": 0.09}, "structure": {"cell": {"a": 3.398, "b": 11.093, "c": 4.128}, "sites": [["Cu", "4d", 0, 0.2908, 0], ["Sn", "2a", 0, 0, 0.0141], ["O", "2b", 0, 0.5, 0.2587], ["O", "4d", 0, 0.1489, 0.2837]], "relaxed_in": "r²SCAN", "starting_structure": "a guess, made by putting other elements into a known structure and scaling its cell"}, "ground_state": {"method": "r²SCAN", "program": "dft", "energy_above_hull_meV_per_atom": 345, "magnetic_order": "none"}, "notes_on_the_results": {"notes": ["Those differ slightly, which adds to the error of any difference between the runs, and can by itself fail a check.", "HSE06's levels were calculated at every k-point. A rough fit to them, from r²SCAN's bands, served only to choose the first of those k-points.", "The bands have an overlap of 0.09 eV, against an overlap of 0.15 eV in r²SCAN with spin–orbit coupling. A narrow gap or an overlap can change much with the method, and these results with it.", "Within 0.3 eV of their top, the valence bands have maxima at the zone-boundary point k = (0, 1, 0) (one valley). Here k is in the reciprocal axes of the conventional cell. Valleys with a barrier of under 15 meV between them count as one. Where two bands cross, the interpolation can make the crossing look like a valley.", "The sums count the calculated bands' states within 1.2 eV of the band edges, with BoltzTraP2's limit on the Fermi function's argument (fd._FD_XMAX) set to 60. For the second set, our script finds the mean squared velocity at each energy in bins of 0.005 meV, on up to eight randomly shifted k-meshes.", "BoltzTraP2 interpolated the bands from 395 k-points that symmetry leaves distinct, and misses further points near the edges by about 1 meV. As a check, the sums were repeated with those further points in the interpolation, and on a coarser mesh of the interpolated bands, each time with other random shifts. That changes the given tables of Seebeck coefficients and conductivities by 1% or less, with a coefficient's size taken as at least 86 μV/K and at most 500.", "If the real crystal has a gap, even HSE06 may leave it too narrow or closed, since the structure was relaxed without one, which can move the bonds that set it.", "The undoped crystal's own electrons and holes change the coefficient by 10 μV/K or more up to 10²⁰ per cm³ at 300 K, up to 10²¹ at 600 K and up to 10²¹ at 900 K, and the second set's often at heavier doping and lower temperature too. Those values, of which some even have their sign reversed, hang on the overlap, and on giving electrons and holes the same relaxation time.", "The undoped values hang on the overlap, and the coefficient above all on the assumption that electrons and holes have the same relaxation time.", "The highest power factor is sought among the dopings of 10¹⁷ to 10²¹ per cm³ that give the coefficient the carriers' own sign, and leave the Fermi level within 0.5 eV of the overlap. At 600 and 900 K it is still rising at one of those limits. At 300, 600 and 900 K its coefficient is under 100 μV/K in size, so the carriers' own conduction of heat would leave a poor thermoelectric.", "The remaining notes are on the crystal's structure and ground state.", "The crystal's relaxation moved far from the starting structure.", "Another structure of this formula, one built by analogy in space group P6_322, lies 225 meV per atom below the crystal."]}, "run_times": {"this_property": ["r²SCAN+SOC single point with band energies, 8 runs (6 atoms, 720 k-points): from 13 s (bands at 12 k-points) to 24 s (bands at 128 k-points) on 16 vCPUs (AMD EPYC), summing to 2.5 min.", "Gaussian-process model of a hybrid's correction to the bands, 5 runs: 3 to 5 s each on 4 vCPUs (AMD EPYC), summing to 18 s.", "HSE06+SOC single point with band energies, 4 runs (6 atoms, 72 k-points, light settings): from 57 s (bands at 25 k-points) to 64 s (bands at 20 k-points) on 16 vCPUs (AMD EPYC), summing to 4.0 min.", "HSE06+SOC single point with band energies, 4 runs (6 atoms, 72 k-points, light settings): from 8.8 min (bands at 17 k-points) to 56 min (bands at 183 k-points) on 16 vCPUs (Intel Xeon), summing to 2.3 h.", "BoltzTraP2, band interpolation and Boltzmann transport, 3 runs (6 atoms, 10 bands): from 71 s (431 irreducible k-points) to 1.9 min (395 irreducible k-points) on 4 vCPUs (AMD EPYC), summing to 4.3 min.", "BoltzTraP2, band interpolation and search for valleys (6 atoms, 10 bands, 395 irreducible k-points): 41 s on 4 vCPUs (AMD EPYC).", "Together these used 39 vCPU-hours."]}}